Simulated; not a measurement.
{"formula": "Zr3Pd4Ge4", "space_group": "Immm", "property": "orbital make-up of the electronic states", "method": {"name": "r²SCAN, with Löwdin's projections of the states", "program": "our DFT code", "known_error": "In our tests on 61 crystals, our DFT code and VASP agreed within 0.05 eV on a centre and 1 point on a share nine times in ten, but another choice of orbitals often changes a share by 10 to 60% of itself, and typically moves a centre by 0.1 eV, or by 0.3 for an early metal's d and 0.7 for a metal's p."}, "notes": ["Our DFT code projects the states on free atoms' orbitals, made orthogonal by Löwdin's method, and our own script averages over energy, so counts and shares are approximate.", "A shell's centre is the mean energy of the middle 80% of its filled states, over all its element's atoms, and its marks are the means around their 10% and 90% points. Its count includes its share of the bonds, so a formally empty shell has one too.", "Energies are from the Fermi level, and states are counted down to −12 eV, or −17 for Zr 4d, Ge 4s and Ge 4p. A shell may have gaps between its marks, so its centre is a mean and needn't be a level. Weight in a distant band can pull a mark far out, and the centre too.", "Densities of states are of both spins, and are converged to about 5%, except beside narrow peaks and in dips. Those at the Fermi level are averaged over about 0.1 eV, so beside a steep edge they take in its tail.", "The rest of the states lies in shells that aren't named, such as most elements' outer s, or in no orbital, as between the atoms. Most metals' empty p shells aren't projected on, so their neighbours' counts and shares take in part of that weight."], "values": {"filled_shells": {"Zr 4d": {"electrons_per_atom": 3.0, "centre_eV": -2.5, "lower_mark_eV": -6.8, "upper_mark_eV": -0.5}, "Pd 4d": {"electrons_per_atom": 9.2, "centre_eV": -4.02, "lower_mark_eV": -5.7, "upper_mark_eV": -2.1}, "Ge 4s": {"electrons_per_atom": 1.3, "centre_eV": -9.58, "lower_mark_eV": -10.9, "upper_mark_eV": -4.5}, "Ge 4p": {"electrons_per_atom": 3.0, "centre_eV": -3.68, "lower_mark_eV": -6.1, "upper_mark_eV": -1.0}}, "states_at_the_fermi_level_per_eV_per_atom": 0.22, "mean_states_per_eV_per_atom_in_ranges_from_the_fermi_level": {"−1.5 to 0 eV": 0.47, "−0.3 to 0 eV": 0.2, "0 to 0.3 eV": 0.39, "0 to 1.5 eV": 0.48}, "shares_at_the_fermi_level_percent": {"Zr 4d": 43, "Pd 4d": 26, "Ge 4p": 24, "Ge 4s": 2, "the rest": 4}, "states_at_the_fermi_level_per_eV_per_atom_of_its_element": {"Zr 4d": 0.35, "Pd 4d": 0.16, "Ge 4s": 0.013, "Ge 4p": 0.15}}, "structure": {"cell": {"a": 4.047, "b": 6.911, "c": 13.401}, "sites": [["Zr", "2a", 0, 0, 0], ["Zr", "4j", 0.5, 0, 0.3766], ["Pd", "8l", 0, 0.2956, 0.3247], ["Ge", "4h", 0, 0.1922, 0.5], ["Ge", "4i", 0, 0, 0.2129]], "relaxed_in": "r²SCAN", "starting_structure": "a calculated one from the Alexandria database"}, "ground_state": {"method": "r²SCAN", "program": "our DFT code", "energy_above_hull_meV_per_atom": 51, "magnetic_order": "none"}, "notes_on_the_results": {"notes": ["Within 1.5 eV of the Fermi level the density of states, per eV and atom and averaged over about 0.1 eV, is highest (0.76) at +0.70 eV. Within 1.5 eV of the Fermi level it is lowest (0.16) at −0.10 eV."]}, "run_times": {"this_property": ["Our DFT code, r²SCAN single point with density of states (11 atoms, 9×9×9 k-mesh, 17×17×17 k-mesh for the density of states): 1.7 min on 16 vCPUs (Intel Xeon)."]}}